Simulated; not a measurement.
{"formula": "Ba2Ni9B6", "space_group": "R-3c", "property": "electric field gradients and quadrupole couplings", "method": {"name": "r²SCAN", "program": "our DFT code", "known_error": "In our tests on 74 crystals, 83 quadrupole couplings of various elements lay typically 10% from the measured ones, and within 25% four times in five, though small ones can be far off."}, "notes": ["The gradients are for atoms at rest. Vzz is the tensor's principal value of largest size. A coupling is the size of eQVzz/h, for the isotope's tabulated quadrupole moment Q (Stone, IAEA, INDC(NDS)-0833, 2021). A site's number counts its element's sites in the structure's order."], "caution": "Some of these results are doubtful; see the notes after them.", "values": {"sites": {"Ba": {"Vzz_1e21_V_per_m2": 21.6, "asymmetry": 0.0, "isotope": "137Ba", "quadrupole_coupling_size_MHz": 123, "highest_NQR_line_MHz": 61.6}, "Ni1": {"Vzz_1e21_V_per_m2": -2.38, "asymmetry": 0.12, "isotope": "61Ni", "quadrupole_coupling_size_MHz": 9.34, "highest_NQR_line_MHz": 4.68}, "Ni2": {"Vzz_1e21_V_per_m2": -1.44, "asymmetry": 0.52, "isotope": "61Ni", "quadrupole_coupling_size_MHz": 5.64, "highest_NQR_line_MHz": 2.94}, "B": {"Vzz_1e21_V_per_m2": 0.24, "asymmetry": 0.86, "Vzz_axis": "at right angles to c", "isotope": "11B", "quadrupole_coupling_size_MHz": 0.232, "highest_NQR_line_MHz": 0.129}}}, "structure": {"cell": {"a": 9.969, "c": 14.397}, "sites": [["Ba", "12c", 0, 0, 0.1232], ["Ni", "18e", 0.4679, 0, 0.25], ["Ni", "36f", 0.0139, 0.4886, 0.916], ["B", "36f", 0.0013, 0.3414, 0.8101]], "relaxed_in": "r²SCAN", "starting_structure": "a measured one from the Crystallography Open Database"}, "ground_state": {"method": "r²SCAN", "program": "our DFT code", "energy_above_hull_meV_per_atom": 0, "magnetic_order": "none"}, "notes_on_the_results": {"notes": ["By Löwdin's projections, B's p orbital along the axis of Vzz holds 0.95 electrons, and the two across it 0.95 each on average. These counts move charge from anions to cations, so they compare only between sites with like neighbours, and to about 0.03 electron. In our tests an imbalance of under 0.2 electron followed the gradient poorly.", "The gradient at Ni1 and Ni2 is less sure than the known error says. In our repeats of gradients over 0.3 × 10²¹ V/m² that passed our other checks, our DFT code's and VASP's sizes differed by over a quarter at 17 of 48 sites of Ni and 12 of 44 of Ir, against 4% of all others.", "At Ba, Ni1 and Ni2, a coarser mesh of k-points may change the gradient by up to a quarter, or by 0.04 × 10²¹ V/m² where it is small.", "Where the asymmetry is near 1, Vzz's sign and axis say little."]}, "run_times": {"this_property": ["Our DFT code, r²SCAN single point with electric field gradients, 2 runs (34 atoms): 26 s (175 k-points) and 39 s (7×7×7 k-mesh) on 16 vCPUs (AMD EPYC).", "Our DFT code, r²SCAN single point (34 atoms, 256 k-points): 43 s on 16 vCPUs (AMD EPYC).", "Together these used 29 vCPU-minutes."]}}